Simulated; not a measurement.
{"property": "hyperfine couplings of a paramagnetic defect, as ESR and ENDOR would see them", "host": "wurtzite GaN", "formula": "GaN", "defect": "Mg on a site of Ga next to Sc on a site of Ga", "symbol": "Mg_Ga–Sc_Ga", "charge": 0, "spin_S": "1/2", "method": "Every coupling is calculated by DFT, and not measured, in the plane-wave PAW program VASP 6.6.1 (a patched build), with the tensors as in Szász, Hornos, Marsman and Gali (Phys. Rev. B 88, 075202). Each is under its method's name: the screened hybrid HSE06; DD-PBE0, an unscreened hybrid with a share of 1/ε∞ = 0.184 of exact exchange (with ε∞ from r²SCAN in our DFT code); the meta-GGA r²SCAN; or the GGA PBEsol. With less exact exchange a trapped carrier tends to spread further. The cell has 156 sites, on r²SCAN's lattice from our DFT code, with the Γ point alone, a cutoff of 405 eV and the PAW files Ga_d_GW, Mg_pv, N and Sc_sv. The starting structure and the spin came from an earlier search over sites, shapes and spins, in r²SCAN and HSE06 in our DFT code. HSE06 relaxed it at that spin, aiming at forces under 0.05 eV/Å. Each method was then made self-consistent at that one structure and spin, from HSE06's orbitals. To show the one k-point's error, which is probably smaller in the hybrids, PBEsol was also run on a 2×2×2 Monkhorst–Pack mesh. The contact term includes VASP's perturbative term for the core's polarisation at N and Sc, which VASP finds with a GGA's potential in every method. It leaves out the frozen core's polarisation at Ga and Mg. The calculation is scalar-relativistic, with no spin–orbit coupling, and so has no g shift and no orbital term. It has no vibrations either. Nuclear spins, moments and abundances are from EasySpin's table, after Stone (IAEA INDC(NDS)-0658 and 0650).", "lab_check": "For nuclei other than transition-metal guests' own, the method passed its check against 73 measured couplings of 45 centres: HSE06's median error in a coupling's size was 7%, with 65 within 30%. DD-PBE0's was 7%, r²SCAN's 10% and PBEsol's 19%. HSE06's median error in 16 measured quadrupole couplings' sizes was 8%, and 58 of 71 centres had the point group of their source's model. Signs weren't checked, and many of the measured values were read from abstracts or from others' tables. Another 8 measured centres have no finished calculation.", "known_error": "In tests in HSE06 on a few centres, the largest coupling of the atom with the most spin changed by up to 7% in a cell twice as large (5 centres, in SiC, AlN, Si₃N₄ and HfO₂), by up to 3% with a higher cutoff and finer grids (9 centres), and by under 1% when relaxed further (10). In the first two of those tests, weaker couplings changed by up to 11% and 6%. All of those were at the Γ point. For five more centres in smaller cells of InGaZnO₄, In₂O₃ and ZnO, three of them at a mean-value point, the higher cutoff and finer grids changed none by over 4%. In narrower gaps the spin reaches further, and the errors are larger: for Se⁺ in Si, in PBEsol, 512 sites on a mesh changed the nearest Si's coupling by about 20%, and a weaker one by over a factor of two. Each PAW file was tested on a few small radicals or free ions, against all-electron X2C in PySCF in the same functional, with the coupling's operator by our own code. Each isotope below has VASP's error in a for the worst test with s-like spin, and for the worst with pure p or d spin, whose a comes from polarisation alone, where there was such a test. Those errors are percentages of the all-electron HSE06 value, and a positive one lies on the side away from zero. With p or d spin, much of r²SCAN's and PBEsol's difference from HSE06 in a is this error in the core's treatment, so b and the atoms' spins compare the functionals more fairly. The field gradients weren't tested in that way. Quadrupole couplings of B, Zn, Ga, Ge and In may be somewhat off. Searching 61 defects again, with three times the random moves, found a lower state at 7 of their 183 stable charges (4%).", "definitions": "Couplings are for H = S·A·I, with the state's whole spin S, and include the sign of the isotope's magnetic moment. The isotropic part a is the contact term. The axial part b is half of the dipolar principal value of largest size, so an axial tensor has a + 2b along its axis and a − b across it. At g = 2, 28.0 MHz splits a line by 1 mT. Vzz is the electric field gradient's principal value of largest size, and η is |Vxx − Vyy|/|Vzz|. In the methods other than HSE06, b and Vzz are from the principal values whose axes lie nearest to HSE06's. An atom's spin is the net spin, in electrons, of all the space that is nearer to it than to any other atom, so a vacancy's is shared among its neighbours. The parts by angular momentum are those within its PAW sphere, which misses much of a diffuse orbital and can take in some of a neighbour's. Places are in Å from the defect's middle. They and the axes are in the Cartesian frame of the primitive cell below. A small v is a vacancy.", "notes": ["In VASP its structure or its spin's place differs clearly from the start's, so it may not be the lowest state of this charge.", "In HSE06 40% of the net spin lies on the half of the cell's atoms that are furthest from the defect and from its main spins, so the cell is too small for this state, and its couplings would be quite different in a real crystal.", "In PBEsol on the mesh a level is partly filled, or a filled one lies above an empty one, so there the state isn't a gapped ground state at this spin."], "structure_in_HSE06": {"in_words": "One Mg lies on a 4-fold site of Ga, with 4 N at 2.03 to 2.05 Å. One Sc lies on a 4-fold site of Ga, with 4 N at 2.02 to 2.07 Å. Those two atoms are 3.22 Å apart.", "atoms_as_element_x_y_z_spin": ["Mg -0.81 0.46 1.32 0.00", "Sc 0.81 -0.46 -1.32 0.00", "N 0.88 -0.50 0.71 0.01", "N -0.80 0.46 3.36 0.03", "N -2.47 -0.50 0.64 0.05", "N -0.80 2.40 0.64 0.05", "N 2.50 0.52 -1.96 0.00", "N 0.80 -2.42 -1.97 0.00", "N -0.90 0.52 -1.95 0.02"]}, "spin_on_all_atoms_by_element": {"HSE06": {"Ga": -0.08, "Mg": 0.0, "N": 1.08, "Sc": 0.0}, "DD-PBE0": {"Ga": -0.06, "Mg": 0.0, "N": 1.05, "Sc": 0.0}, "r²SCAN": {"Ga": -0.04, "Mg": 0.0, "N": 1.04, "Sc": 0.0}, "PBEsol": {"Ga": 0.01, "Mg": 0.0, "N": 0.99, "Sc": 0.0}, "PBEsol on the mesh": {"Ga": 0.01, "Mg": 0.0, "N": 0.98, "Sc": 0.0}}, "isotopes": {"²⁵Mg": {"I": "5/2", "γ/2π_MHz/T": -2.608, "Q_barn": 0.199, "natural_abundance_percent": 10.0, "tests_on_radicals": {"with s-like spin": {"all_electron_a_in_HSE06_MHz": -177, "VASP's_error_percent": {"HSE06": 0, "r²SCAN": -6, "PBEsol": 0}}, "VASP's_error_in_b_in_HSE06_percent": 1}}, "⁴⁵Sc": {"I": "7/2", "γ/2π_MHz/T": 10.359, "Q_barn": -0.22, "natural_abundance_percent": 100.0, "tests_on_radicals": {"with pure d spin": {"all_electron_a_in_HSE06_MHz": -230, "VASP's_error_percent": {"HSE06": 3, "r²SCAN": -24, "PBEsol": 4}}, "with s-like spin": {"all_electron_a_in_HSE06_MHz": 1569, "VASP's_error_percent": {"HSE06": -4, "r²SCAN": 1, "PBEsol": -4}}, "VASP's_error_in_b_in_HSE06_percent": 13}}, "⁶⁹Ga": {"I": "3/2", "γ/2π_MHz/T": 10.248, "Q_barn": 0.171, "natural_abundance_percent": 60.108, "tests_on_radicals": {"with s-like spin": {"all_electron_a_in_HSE06_MHz": 1783, "VASP's_error_percent": {"HSE06": -1, "r²SCAN": -3, "PBEsol": 0}}, "with pure p spin": {"all_electron_a_in_HSE06_MHz": -310, "VASP's_error_percent": {"HSE06": 22, "r²SCAN": 31, "PBEsol": 5}}, "VASP's_error_in_b_in_HSE06_percent": -2}}, "¹⁴N": {"I": "1", "γ/2π_MHz/T": 3.078, "Q_barn": 0.02044, "natural_abundance_percent": 99.632, "tests_on_radicals": {"with s-like spin": {"all_electron_a_in_HSE06_MHz": 127, "VASP's_error_percent": {"HSE06": 2, "r²SCAN": 13, "PBEsol": 5}}, "with pure p spin": {"all_electron_a_in_HSE06_MHz": 26.2, "VASP's_error_percent": {"HSE06": 6, "r²SCAN": 67, "PBEsol": 22}}, "VASP's_error_in_b_in_HSE06_percent": 3}}}, "about_the_shells": "No symmetry was imposed on the runs. The approximate point group has those of the crystal's operations that keep the nearby atoms within 0.07 Å (0.2 Å in a flexible network, if its bonds match), and the main spins and their couplings within 15%, in HSE06 or on a mesh if one was run. Spins and tensors are averaged over it, since the supercell and its k-point often have less symmetry than the defect. Where they split like nuclei by more than that, the group found is too low. A shell is the nuclei of one element that lie about as far from the defect's middle and whose principal values match within about 5% of the largest, by symmetry or by chance. Its values are their mean, and its place, neighbours and axis are those of one of them. Only the defect's own atoms, those with the most spin and the most strongly coupled are given, and none that lies nearly as close to the defect's image in the next cell. The values are for one frozen structure, whose spin can be gathered on fewer atoms than ESR finds. A real centre that hops or tunnels between like distortions shows their average, and one on another of the host's sites may differ.", "approximate_point_group": "C1", "shells": [{"nucleus": "²⁵Mg", "count": 1, "role": "the defect's own", "place_Å": "-0.81 0.46 1.32", "from_the_nearest_atom_with_the_most_spin_Å": 2.05, "neighbours": "4 N at 2.03 to 2.05 Å", "spin_on_each_atom": {"HSE06": 0.0, "DD-PBE0": 0.001, "r²SCAN": 0.001, "PBEsol": 0.002, "PBEsol on the mesh": 0.002}, "spin_in_its_sphere_in_HSE06": {"s": -0.001, "d": 0.001}, "isotropic_a_MHz": {"HSE06": 2.23, "DD-PBE0": 1.88, "r²SCAN": 1.27, "PBEsol": 0.95, "PBEsol on the mesh": 0.99}, "axial_b_MHz": {"HSE06": -0.19, "DD-PBE0": -0.18, "r²SCAN": -0.16, "PBEsol": -0.15, "PBEsol on the mesh": -0.11}, "principal_values_in_HSE06_MHz": [2.43, 2.41, 1.85], "axis_of_b_in_HSE06": "0.44 0.90 -0.05", "quadrupole_coupling_eQVzz/h_MHz": {"HSE06": 0.95, "DD-PBE0": 0.92, "r²SCAN": 0.79, "PBEsol": 0.79, "PBEsol on the mesh": 0.63}}, {"nucleus": "⁴⁵Sc", "count": 1, "role": "the defect's own", "place_Å": "0.81 -0.46 -1.32", "from_the_nearest_atom_with_the_most_spin_Å": 3.82, "neighbours": "4 N at 2.02 to 2.07 Å", "spin_on_each_atom": {"HSE06": 0.001, "DD-PBE0": 0.001, "r²SCAN": 0.002, "PBEsol": 0.002, "PBEsol on the mesh": 0.003}, "spin_in_its_sphere_in_HSE06": {"d": 0.002}, "isotropic_a_MHz": {"HSE06": -1.63, "DD-PBE0": -1.55, "r²SCAN": -1.37, "PBEsol": -1.39, "PBEsol on the mesh": -1.57}, "core's_part_of_a_in_HSE06_MHz": -0.18, "axial_b_MHz": {"HSE06": -0.12, "DD-PBE0": -0.13, "r²SCAN": -0.13, "PBEsol": -0.12, "PBEsol on the mesh": 0.14}, "principal_values_in_HSE06_MHz": [-1.86, -1.53, -1.48], "axis_of_b_in_HSE06": "0.43 -0.35 0.83", "quadrupole_coupling_eQVzz/h_MHz": {"HSE06": 4.54, "DD-PBE0": 4.57, "r²SCAN": 4.55, "PBEsol": 4.62, "PBEsol on the mesh": 4.46}, "η_in_HSE06": 0.34}, {"nucleus": "⁶⁹Ga", "count": 1, "place_Å": "-2.40 -2.30 1.29", "from_the_nearest_atom_with_the_most_spin_Å": 5.0, "neighbours": "4 N at 1.91 to 1.96 Å", "spin_on_each_atom": {"HSE06": -0.002, "DD-PBE0": -0.001, "r²SCAN": -0.001, "PBEsol": 0.001, "PBEsol on the mesh": 0.001}, "spin_in_its_sphere_in_HSE06": {"s": -0.002, "p": -0.001, "d": 0.003}, "isotropic_a_MHz": {"HSE06": -38.2, "DD-PBE0": -31.4, "r²SCAN": -27.8, "PBEsol": -17.3, "PBEsol on the mesh": -16.4}, "axial_b_MHz": {"HSE06": 1.49, "DD-PBE0": 1.47, "r²SCAN": 1.33, "PBEsol": 1.27, "PBEsol on the mesh": 0.84}, "principal_values_in_HSE06_MHz": [-40.3, -39.1, -35.2], "axis_of_b_in_HSE06": "0.21 0.96 -0.18", "quadrupole_coupling_eQVzz/h_MHz": {"HSE06": -10.9, "DD-PBE0": -10.8, "r²SCAN": -10.7, "PBEsol": -10.5, "PBEsol on the mesh": -10.8}, "η_in_HSE06": 0.21}, {"nucleus": "⁶⁹Ga", "count": 1, "place_Å": "0.79 3.22 1.30", "from_the_nearest_atom_with_the_most_spin_Å": 1.91, "neighbours": "4 N at 1.91 to 1.96 Å", "spin_on_each_atom": {"HSE06": -0.002, "DD-PBE0": -0.001, "r²SCAN": -0.001, "PBEsol": 0.001, "PBEsol on the mesh": 0.001}, "spin_in_its_sphere_in_HSE06": {"s": -0.002, "p": -0.001, "d": 0.003}, "isotropic_a_MHz": {"HSE06": -36.1, "DD-PBE0": -32.7, "r²SCAN": -29.0, "PBEsol": -18.2, "PBEsol on the mesh": -17.2}, "axial_b_MHz": {"DD-PBE0": 1.33, "r²SCAN": 1.17, "PBEsol": 1.11, "PBEsol on the mesh": 0.74}, "principal_values_in_HSE06_MHz": [-38.2, -36.8, -33.4], "axis_of_b_in_HSE06": "0.62 0.78 0.09", "quadrupole_coupling_eQVzz/h_MHz": {"HSE06": -11.4, "DD-PBE0": -11.3, "r²SCAN": -11.2, "PBEsol": -11.0, "PBEsol on the mesh": -11.2}, "η_in_HSE06": 0.18}, {"nucleus": "⁶⁹Ga", "count": 1, "place_Å": "-2.38 3.23 1.29", "from_the_nearest_atom_with_the_most_spin_Å": 1.9, "neighbours": "4 N at 1.90 to 1.96 Å", "spin_on_each_atom": {"HSE06": -0.002, "DD-PBE0": -0.002, "r²SCAN": -0.001, "PBEsol": 0.0, "PBEsol on the mesh": 0.0}, "spin_in_its_sphere_in_HSE06": {"s": -0.002, "p": -0.002, "d": 0.003}, "isotropic_a_MHz": {"HSE06": -30.6, "DD-PBE0": -28.6, "r²SCAN": -26.5, "PBEsol": -17.2, "PBEsol on the mesh": -17.0}, "axial_b_MHz": {"HSE06": 0.76, "DD-PBE0": 0.79, "r²SCAN": 0.81, "PBEsol": 0.8, "PBEsol on the mesh": 0.64}, "principal_values_in_HSE06_MHz": [-32.1, -30.6, -29.0], "quadrupole_coupling_eQVzz/h_MHz": {"HSE06": -12.6, "DD-PBE0": -12.6, "r²SCAN": -12.4, "PBEsol": -12.2, "PBEsol on the mesh": -11.8}, "η_in_HSE06": 0.12}, {"nucleus": "⁶⁹Ga", "count": 2, "place_Å": "-0.79 2.29 3.90", "from_the_nearest_atom_with_the_most_spin_Å": 3.26, "neighbours": "4 N at 1.91 to 1.96 Å", "spin_on_each_atom": {"HSE06": -0.001, "DD-PBE0": -0.001, "r²SCAN": 0.0, "PBEsol": 0.001, "PBEsol on the mesh": 0.001}, "spin_in_its_sphere_in_HSE06": {"s": -0.001, "d": 0.002}, "isotropic_a_MHz": {"HSE06": -28.6, "DD-PBE0": -23.3, "r²SCAN": -20.7, "PBEsol": -13.0, "PBEsol on the mesh": -13.3}, "axial_b_MHz": {"HSE06": 1.18, "DD-PBE0": 1.16, "r²SCAN": 1.08, "PBEsol": 0.97, "PBEsol on the mesh": 0.59}, "principal_values_in_HSE06_MHz": [-30.3, -29.4, -26.3], "axis_of_b_in_HSE06": "0.29 0.95 0.07", "quadrupole_coupling_eQVzz/h_MHz": {"HSE06": -11.5, "DD-PBE0": -11.4, "r²SCAN": -11.2, "PBEsol": -11.0, "PBEsol on the mesh": -11.1}, "η_in_HSE06": 0.12}, {"nucleus": "¹⁴N", "count": 1, "role": "the one with the most spin in HSE06", "place_Å": "-0.80 2.40 0.64", "neighbours": "3 Ga at 1.90 to 1.91 Å and 1 Mg at 2.05 Å", "spin_on_each_atom": {"HSE06": 0.052, "DD-PBE0": 0.051, "r²SCAN": 0.046, "PBEsol": 0.042, "PBEsol on the mesh": 0.041}, "spin_in_its_sphere_in_HSE06": {"s": 0.001, "p": 0.039}, "isotropic_a_MHz": {"HSE06": 1.36, "DD-PBE0": 1.3, "r²SCAN": 2.41, "PBEsol": 0.89, "PBEsol on the mesh": 0.81}, "core's_part_of_a_in_HSE06_MHz": -2.82, "axial_b_MHz": {"HSE06": 2.79, "DD-PBE0": 2.66, "r²SCAN": 2.36, "PBEsol": 1.96}, "principal_values_in_HSE06_MHz": [6.94, -1.44, -1.41], "axis_of_b_in_HSE06": "0.31 0.94 -0.13", "quadrupole_coupling_eQVzz/h_MHz": {"HSE06": -1.51, "DD-PBE0": -1.53, "r²SCAN": -1.59, "PBEsol": -1.58, "PBEsol on the mesh": -1.63}, "η_in_HSE06": 0.1}, {"nucleus": "¹⁴N", "count": 1, "place_Å": "-2.47 -0.50 0.64", "from_the_nearest_atom_with_the_most_spin_Å": 3.35, "neighbours": "3 Ga at 1.90 to 1.91 Å and 1 Mg at 2.04 Å", "spin_on_each_atom": {"HSE06": 0.047, "DD-PBE0": 0.043, "r²SCAN": 0.039, "PBEsol": 0.036, "PBEsol on the mesh": 0.036}, "spin_in_its_sphere_in_HSE06": {"s": 0.001, "p": 0.033}, "isotropic_a_MHz": {"HSE06": 1.64, "DD-PBE0": 1.03, "r²SCAN": 2.05, "PBEsol": 0.73, "PBEsol on the mesh": 0.68}, "core's_part_of_a_in_HSE06_MHz": -2.56, "axial_b_MHz": {"HSE06": 2.52, "DD-PBE0": 2.28, "r²SCAN": 2.04, "PBEsol": 1.67, "PBEsol on the mesh": 1.02}, "principal_values_in_HSE06_MHz": [6.67, -0.91, -0.85], "axis_of_b_in_HSE06": "0.57 0.81 0.08", "quadrupole_coupling_eQVzz/h_MHz": {"HSE06": -1.61, "DD-PBE0": -1.65, "r²SCAN": -1.69, "PBEsol": -1.66, "PBEsol on the mesh": -1.7}, "η_in_HSE06": 0.12}], "agreement_between_methods": {"about": "Each is against HSE06. The overlap is 1 − Σ|s − s′|/Σ(|s| + |s′|) over all atoms, and is 1 where their spins are the same. The counts and the mean are over the shells above that have a principal value of 5 MHz or more in HSE06, and the mean is of the changes' sizes, in the principal value whose axis lies nearest to that of HSE06's largest.", "DD-PBE0": {"overlap_of_the_atoms'_spins": 0.98, "shells_with_the_same_sign_of_a": "6 of 6", "same_strongest_shell": false, "mean_change_in_the_largest_principal_value_percent": 12}, "r²SCAN": {"overlap_of_the_atoms'_spins": 0.96, "shells_with_the_same_sign_of_a": "6 of 6", "same_strongest_shell": false, "mean_change_in_the_largest_principal_value_percent": 16}, "PBEsol": {"overlap_of_the_atoms'_spins": 0.91, "shells_with_the_same_sign_of_a": "6 of 6", "same_strongest_shell": false, "mean_change_in_the_largest_principal_value_percent": 43}}, "host_crystal": {"space_group": "P6_3mc", "primitive_cell_Å": ["3.1839 0.0000 0.0000", "-1.5920 2.7574 0.0000", "0.0000 0.0000 5.1846"], "supercell_matrix": [[3, -1, 1], [-2, -3, 2], [1, -2, -2]], "nearest_image_Å": 12.6}, "run_times": ["a rough start in PBEsol or PBEsol+U, an HSE06 relaxation, and the couplings in HSE06 and then in the three other methods, and in PBEsol on a mesh, in VASP (156 atoms): 38,077 s on 32 vCPUs (Intel Xeon)."]}